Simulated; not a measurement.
{"formula": "Li2O2", "space_group": "Pnma", "property": "spin–orbit splittings at the band edges", "method": {"name": "r²SCAN with spin–orbit coupling", "program": "dft", "known_error": "In our tests on 11 semiconductors with no atom heavier than tellurium, r²SCAN's split-off energies were typically 5% under the measured ones (in Carrier and Wei, arXiv:cond-mat/0403409), while its gaps are usually too narrow, and its spin splittings have had only one test against measurement (Sakano et al., arXiv:1205.3005)."}, "notes": ["The bands, and so the gap, were made self-consistent with spin–orbit coupling, with no atom moved.", "The crystal has an inversion, which with time reversal keeps every level twofold, so no band's spins are split.", "Coordinates of k are in the reciprocal axes of the conventional cell.", "The remaining notes are on the crystal's structure and ground state.", "The gap in r²SCAN is typically 20 to 30% too narrow, by our tests."], "caution": "The crystal's structure or ground state is in some doubt; see the notes after the results.", "structure": {"cell": {"a": 5.306, "b": 3.955, "c": 6.134}, "sites": [["Li", "4c", 0.0693, 0.25, 0.1373], ["Li", "4c", 0.0981, 0.25, 0.6104], ["O", "8d", 0.2489, 0.5588, 0.3765]], "relaxed_in": "r²SCAN", "starting_structure": "a calculated one from the Alexandria database"}, "values": {"r²SCAN_gap_without_the_coupling_eV": 2.68, "r²SCAN_gap_with_the_coupling_eV": 2.67, "valence_top_at": "Γ", "conduction_bottom_at": "zone-boundary point k = (0, 0.5, 0)", "valence_spin_splitting_meV": 0, "valence_spin_splitting_coefficient_α_eV_Å": 0, "conduction_spin_splitting_meV": 0, "conduction_spin_splitting_coefficient_α_eV_Å": 0}, "measured": ["Measured on Li2O2 (P63/mmc): optical gap 3.0 eV (powder, 295 K, UV/Vis diffuse reflectance)."], "ground_state": {"method": "r²SCAN", "program": "dft", "energy_above_hull_meV_per_atom": 15, "magnetic_order": "none"}, "notes_on_the_results": {"notes": ["Without the coupling, neither edge is a threefold level that lies clear of the other bands, so no split-off energy is given.", "The remaining notes are on the crystal's structure and ground state.", "The crystal lies 15 meV per atom above another structure of this formula, one from the Materials Project in space group P6_3/mmc."]}, "run_times": {"this_property": ["r²SCAN+SOC single point with band energies (16 atoms, 72 k-points, with a search for the band edges over many further k-points): 7 s on 16 vCPUs (AMD EPYC)."]}}